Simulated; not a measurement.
{"formula": "AcPdPtO6", "space_group": "P-31c", "property": "magnetic ground state among collinear orders", "method": {"name": "r²SCAN", "program": "dft", "known_error": "On oxides and halides that come out as metals without a U in our tests, it told rightly whether a magnet has a net moment or is an antiferromagnet in 25 of 44, and gave moments to 32 of 38 that have no magnetic order."}, "notes": ["The moments are spins alone, and a site's is that within a sphere whose radius is about 0.4 of its atom's shortest bond.", "The values with spin–orbit coupling rest on a further run, with no atom moved and the spins started along c. All the others leave it out.", "Without a U, r²SCAN can turn an insulating oxide or halide with moments into a metal.", "r²SCAN can give a metal moments that are too large, or that the real one lacks, and can choose the wrong order."], "caution": "Some of these results are doubtful; see the notes after them.", "values": {"magnetic_order": "ferromagnetic", "kind_of_order_is_decided_in_this_method": false, "net_moment_μB_per_formula_unit": 0.93, "magnetisation_T": 0.086, "site_moments_μB": {"Pd": 0.07, "Pt": 0.23, "O": 0.09}, "spin_polarisation_at_fermi_level_percent": -78, "with_spin_orbit": {"sizes_of_spin_moments_μB": {"Pt": 0.13}, "net_spin_moment_μB_per_formula_unit": 0.48}, "without_it_on_the_same_k_points": {"sizes_of_spin_moments_μB": {"Pt": 0.23}, "net_spin_moment_μB_per_formula_unit": 0.94}, "list_of_orders": [{"order": "parallel spins", "energy_meV_per_magnetic_atom": 0}, {"order": "spins opposed in none of the Pt–Pt pairs at 5.24 Å and half at 6.15 Å", "energy_meV_per_magnetic_atom": 2.9}, {"order": "spins opposed in 2/3 of the Pt–Pt pairs at 5.24 Å and 2/3 at 6.15 Å", "energy_meV_per_magnetic_atom": 8.6}, {"order": "spins opposed in none of the Pt–Pt pairs at 5.24 Å and all at 6.15 Å", "energy_meV_per_magnetic_atom": 9.6}]}, "structure": {"cell": {"a": 5.237, "c": 10.721}, "sites": [["Pd", "2c", "1/3", "2/3", 0.25], ["Pt", "2d", "2/3", "1/3", 0.25], ["Ac", "2b", 0, 0, 0], ["O", "12i", 0.0014, 0.3705, 0.6479]], "relaxed_in": "r²SCAN", "starting_structure": "a calculated one from the Alexandria database"}, "ground_state": {"method": "r²SCAN", "program": "dft", "energy_above_hull_meV_per_atom": 76}, "notes_on_the_results": {"notes": ["By their coarse meshes of k-points, the list's energies can be several meV off.", "The polarisation is averaged over about 0.1 eV, and is negative since it favours the minority spin.", "The magnetic order is undecided, since the lowest states are too close to rank with confidence. One of them has opposed spins and no net moment, and the values are for another.", "This is the lowest state found from 13 collinear starts. The list's distances and energies, per Pt, are from rougher runs with fewer k-points, on the structure relaxed from parallel spins. With the full k-points, and relaxed only where that promised a gain, the best other state lies 3.4 meV per Pt higher. The list leaves out further states, from +9.7 up.", "It isn't a half-metal: the majority spin has a gap of 1.57 eV, but the Fermi level lies 0.09 eV below it."]}}